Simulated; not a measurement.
{"formula": "Ba2AgBiO6", "space_group": "Fm-3m", "property": "plasma frequency and Fermi velocity", "method": {"name": "r²SCAN", "program": "The DFT code and BoltzTraP2 26.3.1", "known_error": "In our tests on 28 metals, its plasma frequencies missed the measured ones by 13% in the median and were mostly too high, most of all in the magnets Fe and FeSn, at 1.7 and 2.6 times the measured."}, "notes": ["BoltzTraP2 interpolated the bands from 145 irreducible k-points. The sums over the Fermi surface are at 300 K, without spin–orbit coupling. The plasma frequency is Drude's, unscreened. All electrons are taken to have one mean free path λ, which isn't calculated. Correlations that make electrons heavier are left out."], "caution": "The crystal's structure or ground state is in some doubt; see the notes after the results.", "values": {"plasma_frequency_eV": 3.12, "rms_fermi_velocity_1e5_m_per_s": 4.82, "resistivity_times_mean_free_path_1e-16_ohm_m2": 27.3}, "structure": {"cell": {"a": 8.435}, "sites": [["Ag", "4a", 0, 0, 0], ["Ba", "8c", 0.25, 0.25, 0.25], ["Bi", "4b", 0.5, 0.5, 0.5], ["O", "24e", 0.2506, 0, 0]], "relaxed_in": "r²SCAN", "starting_structure": "a calculated one from the Open Quantum Materials Database"}, "ground_state": {"method": "r²SCAN", "program": "dft", "energy_above_hull_meV_per_atom": 45, "magnetic_order": "none"}, "notes_on_the_results": {"notes": ["On their own k-mesh, these sums have 0.24 states per eV and atom at the Fermi level.", "The remaining notes are on the crystal's structure and ground state.", "By the formula's charges, there are holes on its Ag or its anions, which r²SCAN may spread too far. So the real crystal may have moments or a gap, as most other salts with such holes do in our calculations."]}, "run_times": {"this_property": ["r²SCAN single point with band energies, 2 runs (10 atoms, 7×7×7 k-mesh): 11 s (bands at 29 k-points) and 14 s (bands at 56 k-points) on 4 vCPUs (Intel Xeon).", "r²SCAN single point with band energies, 3 runs (10 atoms, 7×7×7 k-mesh): from 5 s (bands at 145 k-points) to 31 s (bands at 320 k-points) on 16 vCPUs, summing to 51 s.", "BoltzTraP2, band interpolation and Boltzmann transport, 3 runs (10 atoms, 2 bands): from 3 s (145 irreducible k-points) to 4 s (56 irreducible k-points) on 4 vCPUs (AMD EPYC), summing to 11 s.", "Together these used 16 vCPU-minutes."]}}